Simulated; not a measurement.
{"formula": "UPu2N4", "space_group": "Pbam", "property": "electric field gradients and quadrupole couplings", "method": {"name": "r²SCAN", "program": "dft", "known_error": "In our tests on 74 crystals, none a known magnet or with a U, 83 quadrupole couplings lay typically 10% from the measured ones, but small ones can be far off, and in four salts with nearly degenerate d orbitals Fe's Mössbauer splittings were mostly 1.6 to 3 times too large."}, "notes": ["The gradients are for atoms at rest. Vzz is the tensor's principal value of largest size. A coupling is the size of eQVzz/h, for the isotope's tabulated quadrupole moment Q (Stone, IAEA, INDC(NDS)-0833, 2021). A site's number counts its element's sites in the structure's order.", "Spin–orbit coupling is left out, which can move the gradients at and beside U and Pu. In our tests it moved some heavy elements' by next to nothing, and Bi's in Bi₂Se₃ by over half.", "The gradients are those of the magnetic state, whose order, uneven filling of the orbitals or slight distortion can give a site a gradient or an asymmetry that the structure's symmetry forbids. Where it makes a site's atoms differ, the largest is given. An NQR line leaves out the hyperfine field of that order, which would split it.", "The remaining notes are on the crystal's structure and ground state.", "A partly filled 5f shell has several states in r²SCAN, and a calculation can end in one that is up to 0.1 eV per atom above the lowest, with another gap and another ranking of the magnetic orders. In our tests, r²SCAN's volumes for metals with moments on uranium, plutonium or americium ran from 6% too small to 15% too large. In our tests against measurement, r²SCAN bound U₂N₃ too strongly, by 0.12 to 0.15 eV per atom, though it had UN's formation energy right.", "The ground state's moments on uranium and plutonium are the spins alone, without the orbital moments that spin–orbit coupling brings. The real moments on uranium and plutonium, and their order, may be quite different, and in many such metals they vanish.", "r²SCAN can give a metal moments that are too large, or that the real one lacks, and can choose the wrong order."], "caution": "The crystal's structure or ground state is in some doubt; see the notes after the results.", "structure": {"cell": {"a": 5.826, "b": 10.021, "c": 3.539}, "sites": [["U", "2a", 0, 0, 0], ["Pu", "4h", 0.0544, 0.3247, 0.5], ["N", "4g", 0.1474, 0.8071, 0], ["N", "4h", 0.2348, 0.0398, 0.5]], "relaxed_in": "r²SCAN", "starting_structure": "a calculated one from the Alexandria database"}, "values": {"sites": {"U": {"Vzz_1e21_V_per_m2": null}, "Pu": {"Vzz_1e21_V_per_m2": null}, "N1": {"Vzz_1e21_V_per_m2": -0.83, "asymmetry": 0.52, "Vzz_axis": "towards a neighbouring U", "isotope": "14N", "quadrupole_coupling_size_MHz": 0.409, "highest_NQR_line_MHz": 0.36}, "N2": {"Vzz_1e21_V_per_m2": 1.22, "asymmetry": 0.46, "Vzz_axis": "towards a neighbouring Pu", "isotope": "14N", "quadrupole_coupling_size_MHz": 0.601, "highest_NQR_line_MHz": 0.52}}}, "ground_state": {"method": "r²SCAN", "program": "dft", "energy_above_hull_meV_per_atom": 0, "magnetic_order": "ferromagnetic"}, "notes_on_the_results": {"notes": ["In 10²¹ V/m², Vzz comes out as +51.9 (asymmetry 0.54) at U and −21.2 (asymmetry 0.12) at Pu. That isn't given as a value, since the f shell may be partly filled, and this calculation can't be relied on for which of its orbitals are filled.", "By Löwdin's projections, N1's p orbital along the axis of Vzz holds 1.29 electrons, and the two across it 1.32 each on average; N2's p orbital along the axis of Vzz holds 1.31 electrons, and the two across it 1.31 each on average. These counts move charge from anions to cations, so they compare only between sites with like neighbours, and to about 0.03 electron. In our tests an imbalance of under 0.2 electron followed the gradient poorly.", "The remaining notes are on the crystal's structure and ground state.", "DFT can miss strong correlation in the 5f bands of uranium and plutonium, so the real states at the Fermi level may be quite different."]}, "run_times": {"this_property": ["r²SCAN single point with electric field gradients, 2 runs (14 atoms, spin-polarised): 95 s (440 k-points) and 3.0 min (960 k-points) on 16 vCPUs (Intel Xeon).", "r²SCAN single point (14 atoms, 440 k-points, spin-polarised): 2.4 min on 16 vCPUs (Intel Xeon).", "Together these used 1.9 vCPU-hours."]}}